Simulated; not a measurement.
{"material": "amorphous Y₀.₇Al₀.₃O₁.₅ on GaN", "family": "amorphous insulators on GaN and silicon carbide", "design": {"channel": "GaN", "host": "Y", "guest": "Al", "share": 0.3, "nitrogen": 0}, "what": "one cell of amorphous Y₀.₇Al₀.₃O₁.₅", "formula": "Al12Y28O60", "method": "Quenched from the melt with the learned potential PET-MAD, which also gave the vibrations, and relaxed with its cell in r²SCAN (our DFT code). The gap with vibrations is from one snapshot, so its difference from the gap at rest is noisy. A gap is at Γ. It passes over one filled level for every 20 anions, and up to as many empty ones that are spread over fewer than ten atoms. The optical permittivity is from r²SCAN in VASP.", "check_against_measurements": {"summary": "Barriers for holes were compared with 18 photoemission values from three groups, mostly of simple oxides on GaN. A change of insulator within one group's values was 0.63 eV off, against 1.03 eV for predicting no change, but among the metal oxides alone it was hardly better than predicting no change. Barriers for electrons failed the same check (1.6 eV off, no better than no change), and oxynitrides, the interface's own dipole and the other properties are unchecked.", "properties": {"barrier for holes": {"bar": "missed, with an error in a change of 0.63 eV, where 0.5 was allowed and predicting no change gives 1.03", "least_change_taken_as_resolved": "0.65 eV"}}, "failed": {"barrier for electrons": "an error in a change of 1.63 eV, against a bar of 0.50 and 1.60 for predicting no change"}}, "known_limit": "Against 12 measured cases on GaN and SiC, ten of this method's conduction edges were within about 0.8 eV, as often high as low. MgO's was about 3 eV too low, and that of an oxide of Al and Ti 1.5 eV too high. So a change in the barrier for electrons between insulators was no better than predicting none.", "caveats": ["By our own rule, a cell is partly crystallised if its cations' strongest Bragg peak is over half a perfect crystal's. Glassy ones have 0.15 to 0.4 of it, and some lie between.", "The hybrid's gaps of these glasses can miss those of real films by about 2 eV either way. Silica's is 9.9 eV against a measured 8.9 (Afanas'ev and Stesmans, 2000), and MgO's barriers on GaN are 2.3 eV for holes and 0.1 for electrons, against a measured 1.2 and 2.8 (Supardan and colleagues, 2019)."], "quench_ps": 13.8, "partly_crystallised": false, "density_g_cm3": 4.623, "optical_permittivity_zz": 3.569, "gap_ev": {"r2scan": 4.279, "hse06": 5.272, "dielectric_dependent_pbe0": 6.283, "dielectric_dependent_pbe0_with_vibrations": 5.727}, "cations": {"Al": {"anions_around": 4.167, "median_bond_angstrom": 1.776}, "Y": {"anions_around": 6.607, "median_bond_angstrom": 2.301}}, "largest_force_left_ev_angstrom": 0.028, "structure_from_learned_potential": {"lattice_angstrom": [[11.085, 0.0, 0.0], [0.0, 11.085, 0.0], [0.0, 0.0, 11.085]], "sites_fractional": [["Al", 0.8731, 0.2136, 0.2976], ["O", 0.3641, 0.9486, 0.5937], ["O", 0.3616, 0.4854, 0.2536], ["Y", 0.3715, 0.2801, 0.5927], ["Al", 0.2397, 0.2842, 0.8276], ["Y", 0.6883, 0.312, 0.4828], ["Y", 0.1172, 0.2824, 0.0775], ["Y", 0.2379, 0.7289, 0.8206], ["O", 0.5158, 0.6649, 0.3742], ["O", 0.2457, 0.6447, 0.4472], ["O", 0.7413, 0.8803, 0.5908], ["Y", 0.7348, 0.4717, 0.2406], ["O", 0.2727, 0.1656, 0.7257], ["Y", 0.4094, 0.0181, 0.7787], ["O", 0.3818, 0.7971, 0.2016], ["Y", 0.7093, 0.7228, 0.4712], ["Y", 0.7032, 0.9225, 0.9511], ["O", 0.7451, 0.0616, 0.084], ["Al", 0.4616, 0.049, 0.4919], ["Y", 0.9304, 0.0124, 0.1393], ["O", 0.8617, 0.834, 0.0902], ["O", 0.019, 0.88, 0.6033], ["Y", 0.8752, 0.9946, 0.5094], ["O", 0.7517, 0.2771, 0.2167], ["Y", 0.0566, 0.7426, 0.4636], ["Al", 0.4157, 0.8177, 0.0429], ["O", 0.897, 0.816, 0.3649], ["O", 0.5697, 0.4064, 0.3425], ["Y", 0.6254, 0.0208, 0.2706], ["Al", 0.9338, 0.1051, 0.8437], ["Al", 0.4355, 0.1721, 0.0215], ["O", 0.2268, 0.9212, 0.786], ["Y", 0.3914, 0.7743, 0.5056], ["O", 0.3507, 0.6856, 0.9815], ["Al", 0.4589, 0.5164, 0.3771], ["Al", 0.225, 0.8274, 0.2508], ["O", 0.1816, 0.3397, 0.5453], ["Y", 0.4367, 0.5112, 0.0482], ["O", 0.8483, 0.6222, 0.1839], ["O", 0.516, 0.923, 0.4111], ["Y", 0.1689, 0.5105, 0.3018], ["O", 0.884, 0.3165, 0.4135], ["O", 0.5707, 0.1617, 0.3994], ["O", 0.3522, 0.6592, 0.6788], ["O", 0.9103, 0.6046, 0.9039], ["Y", 0.7151, 0.6183, 0.9787], ["Y", 0.1651, 0.0122, 0.6188], ["O", 0.2429, 0.2583, 0.2253], ["O", 0.0919, 0.7941, 0.9481], ["O", 0.5917, 0.9426, 0.784], ["O", 0.4788, 0.1051, 0.1611], ["O", 0.0326, 0.5378, 0.4551], ["Y", 0.6918, 0.2508, 0.028], ["O", 0.5731, 0.807, 0.0645], ["O", 0.4904, 0.3197, 0.0738], ["Y", 0.5041, 0.527, 0.7078], ["Al", 0.6529, 0.8203, 0.7066], ["O", 0.0983, 0.3417, 0.8768], ["O", 0.153, 0.954, 0.1714], ["O", 0.825, 0.0606, 0.3206], ["O", 0.8745, 0.6736, 0.5864], ["O", 0.1265, 0.7023, 0.2376], ["O", 0.5583, 0.5371, 0.8954], ["O", 0.8197, 0.2222, 0.863], ["O", 0.0511, 0.0993, 0.4681], ["O", 0.5998, 0.3489, 0.6571], ["Y", 0.4368, 0.2663, 0.2737], ["O", 0.4106, 0.4666, 0.5202], ["Al", 0.5429, 0.7321, 0.2243], ["Al", 0.8257, 0.771, 0.2306], ["O", 0.3393, 0.1453, 0.4366], ["Y", 0.9332, 0.7642, 0.7602], ["O", 0.3727, 0.9529, 0.9763], ["Y", 0.663, 0.1675, 0.7304], ["O", 0.7741, 0.4292, 0.0148], ["O", 0.5872, 0.5892, 0.1511], ["O", 0.5449, 0.1504, 0.9053], ["Y", 0.1796, 0.0968, 0.3237], ["O", 0.0986, 0.6503, 0.71], ["O", 0.5785, 0.7062, 0.6232], ["Y", 0.0168, 0.6552, 0.0688], ["O", 0.7592, 0.5229, 0.4407], ["O", 0.6781, 0.8052, 0.2766], ["O", 0.5025, 0.1259, 0.6284], ["O", 0.2123, 0.8874, 0.3989], ["Y", 0.1735, 0.9747, 0.9682], ["O", 0.0215, 0.1043, 0.9819], ["O", 0.9007, 0.422, 0.6547], ["Al", 0.8931, 0.5255, 0.5326], ["O", 0.7909, 0.1621, 0.5838], ["O", 0.0896, 0.4728, 0.1231], ["Y", 0.0008, 0.2661, 0.5714], ["O", 0.3295, 0.403, 0.7624], ["O", 0.2853, 0.2025, 0.9656], ["O", 0.7315, 0.7533, 0.8288], ["Y", 0.2115, 0.5266, 0.6042], ["O", 0.0229, 0.1286, 0.7167], ["O", 0.0061, 0.1852, 0.2167], ["Y", 0.9149, 0.4144, 0.852], ["O", 0.8644, 0.9633, 0.8402]]}, "structure_after_r2scan": {"lattice_angstrom": [[10.948, 0.091, 0.011], [0.091, 11.16, 0.222], [0.011, 0.222, 11.097]], "sites_fractional": [["Al", 0.8696, 0.2132, 0.2947], ["O", 0.3669, 0.9461, 0.5972], ["O", 0.3631, 0.4817, 0.2593], ["Y", 0.3783, 0.2795, 0.5928], ["Al", 0.2395, 0.2836, 0.8265], ["Y", 0.6854, 0.3119, 0.496], ["Y", 0.1176, 0.2855, 0.0778], ["Y", 0.238, 0.7295, 0.8139], ["O", 0.5164, 0.6646, 0.3749], ["O", 0.2458, 0.6455, 0.4457], ["O", 0.7395, 0.8852, 0.596], ["Y", 0.7446, 0.4652, 0.2505], ["O", 0.2743, 0.1685, 0.7255], ["Y", 0.4077, 0.0184, 0.7832], ["O", 0.3813, 0.7927, 0.2015], ["Y", 0.7046, 0.7339, 0.4711], ["Y", 0.7015, 0.9221, 0.9588], ["O", 0.7428, 0.0592, 0.0879], ["Al", 0.467, 0.0461, 0.4969], ["Y", 0.9301, 0.0107, 0.1483], ["O", 0.8664, 0.8367, 0.0871], ["O", 0.0233, 0.884, 0.6054], ["Y", 0.877, 0.9986, 0.5148], ["O", 0.7469, 0.2731, 0.2097], ["Y", 0.0568, 0.7441, 0.4692], ["Al", 0.4113, 0.8125, 0.0419], ["O", 0.898, 0.8152, 0.3594], ["O", 0.5736, 0.403, 0.3469], ["Y", 0.6274, 0.0224, 0.2731], ["Al", 0.9312, 0.1179, 0.8414], ["Al", 0.4353, 0.173, 0.0241], ["O", 0.2269, 0.9223, 0.7855], ["Y", 0.3912, 0.7748, 0.5049], ["O", 0.3411, 0.6853, 0.9836], ["Al", 0.4637, 0.5157, 0.3789], ["Al", 0.2238, 0.8241, 0.2504], ["O", 0.1845, 0.3442, 0.5353], ["Y", 0.4347, 0.5117, 0.0546], ["O", 0.848, 0.6208, 0.1777], ["O", 0.5257, 0.9199, 0.42], ["Y", 0.1684, 0.5143, 0.3058], ["O", 0.8762, 0.3238, 0.3996], ["O", 0.5713, 0.1589, 0.4027], ["O", 0.3523, 0.6567, 0.6769], ["O", 0.9143, 0.603, 0.9018], ["Y", 0.7153, 0.6155, 0.9825], ["Y", 0.1691, 0.0195, 0.6175], ["O", 0.247, 0.2517, 0.2204], ["O", 0.0799, 0.7939, 0.9307], ["O", 0.5846, 0.9333, 0.7911], ["O", 0.4753, 0.104, 0.1659], ["O", 0.0297, 0.5419, 0.4555], ["Y", 0.6919, 0.2545, 0.0235], ["O", 0.5703, 0.7953, 0.0591], ["O", 0.4887, 0.3192, 0.0717], ["Y", 0.5065, 0.5219, 0.7107], ["Al", 0.6522, 0.8181, 0.7122], ["O", 0.0971, 0.3426, 0.8752], ["O", 0.1494, 0.9508, 0.169], ["O", 0.8265, 0.0614, 0.3251], ["O", 0.8738, 0.6789, 0.5867], ["O", 0.1256, 0.7023, 0.2331], ["O", 0.556, 0.5393, 0.8992], ["O", 0.8195, 0.2361, 0.8594], ["O", 0.0522, 0.1045, 0.4651], ["O", 0.5966, 0.3436, 0.6651], ["Y", 0.4399, 0.266, 0.2748], ["O", 0.4156, 0.4683, 0.5238], ["Al", 0.545, 0.7271, 0.2217], ["Al", 0.8286, 0.767, 0.2271], ["O", 0.3377, 0.1411, 0.4421], ["Y", 0.9353, 0.7611, 0.7592], ["O", 0.3668, 0.9498, 0.9782], ["Y", 0.675, 0.1388, 0.7379], ["O", 0.7794, 0.4288, 0.0128], ["O", 0.5878, 0.583, 0.1566], ["O", 0.5464, 0.1434, 0.9099], ["Y", 0.1843, 0.0926, 0.3207], ["O", 0.0993, 0.6513, 0.702], ["O", 0.5821, 0.7053, 0.6298], ["Y", 0.0192, 0.6535, 0.0638], ["O", 0.7554, 0.5339, 0.4428], ["O", 0.678, 0.8047, 0.2689], ["O", 0.5096, 0.1215, 0.6307], ["O", 0.2153, 0.8845, 0.3961], ["Y", 0.1656, 0.9685, 0.965], ["O", 0.0141, 0.0986, 0.9799], ["O", 0.8971, 0.4212, 0.6482], ["Al", 0.8891, 0.5341, 0.5332], ["O", 0.7972, 0.1649, 0.5832], ["O", 0.0999, 0.4742, 0.1229], ["Y", 0.0011, 0.272, 0.5612], ["O", 0.3273, 0.4015, 0.7574], ["O", 0.285, 0.2036, 0.9655], ["O", 0.7392, 0.7577, 0.835], ["Y", 0.2157, 0.5241, 0.6049], ["O", 0.0258, 0.1354, 0.7151], ["O", 0.005, 0.1849, 0.2138], ["Y", 0.9123, 0.4179, 0.8466], ["O", 0.8301, 0.9998, 0.8236]]}, "run_times": ["r²SCAN and HSE06 on the channel's crystal in our DFT code (4 atoms): 11 s on 16 vCPUs (Intel Xeon).", "melt, quench and vibrations of the glass with PET-MAD, 6 runs (100 atoms): 963 to 3,438 s each on 4 vCPUs (AMD EPYC, Intel Xeon).", "r²SCAN relaxation of the glass in our DFT code, 6 runs (100 atoms): 77 to 180 s each on 16 vCPUs (AMD EPYC, Intel Xeon).", "levels of the glass in our DFT code, once with HSE06 and twice with dielectric-dependent PBE0, 6 runs (100 atoms): 174 to 291 s each on 16 vCPUs (AMD EPYC, Intel Xeon).", "melt and quench of the insulator on the channel with PET-MAD, 10 runs (287 atoms): 664 to 2,624 s each on 16 vCPUs (AMD EPYC, Intel Xeon).", "r²SCAN relaxation of the stack in our DFT code, 10 runs (377 atoms): 373 to 701 s each on 16 vCPUs (AMD EPYC, Intel Xeon)."]}